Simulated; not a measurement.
{"formula": "AgCl", "space_group": "Fm-3m", "property": "band gap under pressure", "method": {"name": "r²SCAN, from cells of slightly less and more volume with the shape and atoms relaxed, at 0 K", "program": "our DFT code", "known_error": "In our tests of r²SCAN on nine mostly stiff crystals without moments, the gap's dE/d ln V was on average 1.0 eV from the measured one and its dE/dP 7 meV per GPa, though a soft crystal's error per GPa can be many times that."}, "notes": ["The remaining notes are on the crystal's structure and ground state.", "r²SCAN puts Cu's and Ag's filled d levels too high, so such a compound's gap is typically 1 to 2 eV too narrow, and can close."], "caution": "Some of these results are doubtful; see the notes after them.", "structure": {"cell": {"a": 5.546}, "sites": [["Ag", "4a", 0, 0, 0], ["Cl", "4b", 0.5, 0.5, 0.5]], "relaxed_in": "r²SCAN", "starting_structure": "a measured one from the Crystallography Open Database"}, "values": {"gap_slope_with_pressure_meV_per_GPa": -0.5, "gap_slope_with_log_volume_eV": 0.03, "least_direct_gap_slope_with_log_volume_eV": -3.45, "hydrostatic_bulk_modulus_GPa": 50.5}, "measured": ["The measured bulk modulus is 44 GPa, from the elastic constants (quoted by Toher et al., arXiv:1611.05714, 2016).", "Crystals usually soften as they warm, so a modulus that is measured at room temperature tends to lie below the true one at 0 K.", "Measured: bulk modulus 44 GPa.", "Measured: bulk modulus 44.19 GPa (rock salt, single crystal, 293 K, adiabatic, ultrasonic pulse).", "Measured: bulk modulus 43.4 GPa (295 K, from elastic constants)."], "ground_state": {"method": "r²SCAN", "program": "our DFT code", "energy_above_hull_meV_per_atom": 0, "band_gap_eV": 1.48, "magnetic_order": "none"}, "notes_on_the_results": {"notes": ["With 2% less and more volume (steps of 0.02 in ln V), and the shape and atoms relaxed, the pressure changes by +1.06 and −0.96 GPa, which is a bulk modulus of 50.5 GPa.", "The r²SCAN gap changes by 0 meV when squeezed and by +1 meV when stretched, so dE/d ln V is 0.03 eV and dE/dP is −0.5 meV per GPa.", "The least direct gap changes by +71 meV when squeezed and by −67 meV when stretched, so its dE/d ln V is −3.45 eV and its dE/dP is 68.5 meV per GPa.", "A slope of under 1 eV in the volume is within the method's error, so even its sign is unsure.", "The remaining notes are on the crystal's structure and ground state.", "Only estimates put some other structures of this formula higher, so one may still be lower. They rest partly on a stored DFT result in VASP's r²SCAN+rVV10, shifted by a fit to the scale of our DFT code's r²SCAN, and partly on structures that a learned potential relaxed, and DFT didn't."]}, "run_times": {"this_property": ["Our DFT code, r²SCAN relaxation in a fixed cell, 3 runs (2 atoms, 1,024 k-points, 1 step): 3 to 5 s each on 4 vCPUs, summing to 12 s.", "Our DFT code, r²SCAN single point with band energies, 3 runs (2 atoms, 6×6×6 k-mesh, bands at 33 k-points): 4 to 5 s each on 4 vCPUs (AMD EPYC), summing to 13 s.", "Together these used 1.7 vCPU-minutes."]}}